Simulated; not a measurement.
{"material": "amorphous Y₀.₆Zn₀.₄O₁.₃ on GaN", "family": "amorphous insulators on GaN and silicon carbide", "design": {"channel": "GaN", "host": "Y", "guest": "Zn", "share": 0.4, "nitrogen": 0}, "what": "one periodic stack of amorphous Y₀.₆Zn₀.₄O₁.₃ and GaN(0001), with two interfaces", "formula": "Ga120Y30Zn20H18N120O74", "method": "Quenched from the melt with the learned potential PET-MAD, and partly relaxed in r²SCAN with the channel's inner planes held. The barriers use this stack's line-up, HSE06 edges for the channel, and dielectric-dependent PBE0 edges for the vibrating glass. The channel is two mirrored halves, whose backs are capped with hydrogen and face each other across a gap.", "check_against_measurements": {"summary": "Barriers for holes were compared with 18 photoemission values from three groups, mostly of simple oxides on GaN. A change of insulator within one group's values was 0.63 eV off, against 1.03 eV for predicting no change, but among the metal oxides alone it was hardly better than predicting no change. Barriers for electrons failed the same check (1.6 eV off, no better than no change), and oxynitrides, the interface's own dipole and the other properties are unchecked.", "properties": {"barrier for holes": {"bar": "missed, with an error in a change of 0.63 eV, where 0.5 was allowed and predicting no change gives 1.03", "least_change_taken_as_resolved": "0.65 eV"}}, "failed": {"barrier for electrons": "an error in a change of 1.63 eV, against a bar of 0.50 and 1.60 for predicting no change"}}, "known_limit": "Against 12 measured cases on GaN and SiC, ten of this method's conduction edges were within about 0.8 eV, as often high as low. MgO's was about 3 eV too low, and that of an oxide of Al and Ti 1.5 eV too high. So a change in the barrier for electrons between insulators was no better than predicting none.", "caveats": ["By our own rule, a cell is partly crystallised if its cations' strongest Bragg peak is over half a perfect crystal's. Glassy ones have 0.15 to 0.4 of it, and some lie between.", "The hybrid's gaps of these glasses can miss those of real films by about 2 eV either way. Silica's is 9.9 eV against a measured 8.9 (Afanas'ev and Stesmans, 2000), and MgO's barriers on GaN are 2.3 eV for holes and 0.1 for electrons, against a measured 1.2 and 2.8 (Supardan and colleagues, 2019)."], "quench_ps": 13.8, "partly_crystallised": false, "strongest_bragg_peak_of_the_cations": 0.26, "barriers_ev": {"electrons": 0.729, "holes": 0.89}, "r2scan_gap_at_one_k_point_ev": 2.338, "largest_force_left_ev_angstrom": 0.05, "structure_from_learned_potential": {"lattice_angstrom": [[9.567, 5.524, 0.0], [-9.567, 5.524, 0.0], [0.0, 0.0, 47.951]], "sites_fractional": [["Ga", 0.0035, 0.5018, 0.5859], ["Ga", 0.1709, 0.8397, 0.5858], ["Ga", 0.004, 0.0056, 0.5856], ["Ga", 0.1699, 0.3353, 0.5831], ["Ga", 0.3344, 0.6662, 0.5851], ["Ga", 0.3347, 0.168, 0.5853], ["Ga", 0.5014, 0.5026, 0.5852], ["Ga", 0.6734, 0.8345, 0.5858], ["Ga", 0.5041, 0.9979, 0.5858], ["Ga", 0.6692, 0.3341, 0.5845], ["Ga", 0.8406, 0.6689, 0.5839], ["Ga", 0.8352, 0.1674, 0.586], ["N", 0.1687, 0.6703, 0.5723], ["N", 0.3395, 0.0031, 0.5723], ["N", 0.1698, 0.1676, 0.5711], ["N", 0.3377, 0.503, 0.5711], ["N", 0.5053, 0.8331, 0.5723], ["N", 0.5014, 0.336, 0.5721], ["N", 0.6703, 0.6668, 0.5723], ["N", 0.8355, 0.0018, 0.572], ["N", 0.6681, 0.1662, 0.5723], ["N", 0.8367, 0.5001, 0.5716], ["N", 0.0045, 0.8381, 0.5717], ["N", 0.0006, 0.3343, 0.5718], ["Ga", 0.1667, 0.6672, 0.5315], ["Ga", 0.3342, 0.0003, 0.5314], ["Ga", 0.167, 0.1663, 0.5308], ["Ga", 0.3342, 0.5007, 0.5307], ["Ga", 0.5009, 0.8334, 0.5314], ["Ga", 0.4998, 0.3337, 0.5312], ["Ga", 0.6669, 0.6667, 0.5312], ["Ga", 0.8337, 0.0003, 0.5313], ["Ga", 0.6668, 0.1662, 0.5313], ["Ga", 0.8341, 0.4998, 0.531], ["Ga", 0.0011, 0.8345, 0.5311], ["Ga", 0.9995, 0.3334, 0.5311], ["N", 0.0, 0.5, 0.5176], ["N", 0.1667, 0.8333, 0.5176], ["N", 0.0, 0.0, 0.5176], ["N", 0.1667, 0.3333, 0.5176], ["N", 0.3333, 0.6667, 0.5176], ["N", 0.3333, 0.1667, 0.5176], ["N", 0.5, 0.5, 0.5176], ["N", 0.6667, 0.8333, 0.5176], ["N", 0.5, 0.0, 0.5176], ["N", 0.6667, 0.3333, 0.5176], ["N", 0.8333, 0.6667, 0.5176], ["N", 0.8333, 0.1667, 0.5176], ["Ga", 0.0, 0.5, 0.4768], ["Ga", 0.1667, 0.8333, 0.4768], ["Ga", 0.0, 0.0, 0.4768], ["Ga", 0.1667, 0.3333, 0.4768], ["Ga", 0.3333, 0.6667, 0.4768], ["Ga", 0.3333, 0.1667, 0.4768], ["Ga", 0.5, 0.5, 0.4768], ["Ga", 0.6667, 0.8333, 0.4768], ["Ga", 0.5, 0.0, 0.4768], ["Ga", 0.6667, 0.3333, 0.4768], ["Ga", 0.8333, 0.6667, 0.4768], ["Ga", 0.8333, 0.1667, 0.4768], ["N", 0.1667, 0.6667, 0.4635], ["N", 0.3333, 1.0, 0.4635], ["N", 0.1667, 0.1667, 0.4635], ["N", 0.3333, 0.5, 0.4635], ["N", 0.5, 0.8333, 0.4635], ["N", 0.5, 0.3333, 0.4635], ["N", 0.6667, 0.6667, 0.4635], ["N", 0.8333, 1.0, 0.4635], ["N", 0.6667, 0.1667, 0.4635], ["N", 0.8333, 0.5, 0.4635], ["N", 0.0, 0.8333, 0.4635], ["N", 1.0, 0.3333, 0.4635], ["Ga", 0.1667, 0.6667, 0.4226], ["Ga", 0.3333, 1.0, 0.4226], ["Ga", 0.1667, 0.1667, 0.4226], ["Ga", 0.3333, 0.5, 0.4226], ["Ga", 0.5, 0.8333, 0.4226], ["Ga", 0.5, 0.3333, 0.4226], ["Ga", 0.6667, 0.6667, 0.4226], ["Ga", 0.8333, 1.0, 0.4226], ["Ga", 0.6667, 0.1667, 0.4226], ["Ga", 0.8333, 0.5, 0.4226], ["Ga", 0.0, 0.8333, 0.4226], ["Ga", 1.0, 0.3333, 0.4226], ["N", 0.0, 0.5, 0.4093], ["N", 0.1667, 0.8333, 0.4093], ["N", 0.0, 0.0, 0.4093], ["N", 0.1667, 0.3333, 0.4093], ["N", 0.3333, 0.6667, 0.4093], ["N", 0.3333, 0.1667, 0.4093], ["N", 0.5, 0.5, 0.4093], ["N", 0.6667, 0.8333, 0.4093], ["N", 0.5, 0.0, 0.4093], ["N", 0.6667, 0.3333, 0.4093], ["N", 0.8333, 0.6667, 0.4093], ["N", 0.8333, 0.1667, 0.4093], ["Ga", 0.0, 0.5, 0.3685], ["Ga", 0.1667, 0.8333, 0.3685], ["Ga", 0.0, 0.0, 0.3685], ["Ga", 0.1667, 0.3333, 0.3685], ["Ga", 0.3333, 0.6667, 0.3685], ["Ga", 0.3333, 0.1667, 0.3685], ["Ga", 0.5, 0.5, 0.3685], ["Ga", 0.6667, 0.8333, 0.3685], ["Ga", 0.5, 0.0, 0.3685], ["Ga", 0.6667, 0.3333, 0.3685], ["Ga", 0.8333, 0.6667, 0.3685], ["Ga", 0.8333, 0.1667, 0.3685], ["N", 0.1667, 0.6667, 0.3551], ["N", 0.3333, 1.0, 0.3551], ["N", 0.1667, 0.1667, 0.3551], ["N", 0.3333, 0.5, 0.3551], ["N", 0.5, 0.8333, 0.3551], ["N", 0.5, 0.3333, 0.3551], ["N", 0.6667, 0.6667, 0.3551], ["N", 0.8333, 1.0, 0.3551], ["N", 0.6667, 0.1667, 0.3551], ["N", 0.8333, 0.5, 0.3551], ["N", 0.0, 0.8333, 0.3551], ["N", 1.0, 0.3333, 0.3551], ["H", 0.3333, 1.0, 0.3339], ["H", 0.1667, 0.1667, 0.3339], ["H", 0.3333, 0.5, 0.3339], ["H", 0.5, 0.8333, 0.3339], ["H", 0.6667, 0.6667, 0.3339], ["H", 0.6667, 0.1667, 0.3339], ["H", 0.8333, 0.5, 0.3339], ["H", 0.0, 0.8333, 0.3339], ["H", 1.0, 0.3333, 0.3339], ["Ga", 0.0002, 0.5023, 0.0081], ["Ga", 0.165, 0.8351, 0.9997], ["Ga", 0.0041, 0.0029, 0.0005], ["Ga", 0.1678, 0.3367, 0.9993], ["Ga", 0.336, 0.6695, 0.9972], ["Ga", 0.3376, 0.1727, 0.0004], ["Ga", 0.5006, 0.5044, 0.0007], ["Ga", 0.6692, 0.8388, 0.9994], ["Ga", 0.4971, 0.0005, 0.0002], ["Ga", 0.6686, 0.3324, 0.0006], ["Ga", 0.8301, 0.6669, 0.0002], ["Ga", 0.8381, 0.1706, 0.9977], ["N", 0.1698, 0.6695, 0.0127], ["N", 0.3307, 0.0016, 0.0135], ["N", 0.1688, 0.1717, 0.0135], ["N", 0.3326, 0.5038, 0.013], ["N", 0.4997, 0.8342, 0.0128], ["N", 0.5045, 0.3386, 0.0136], ["N", 0.6663, 0.6709, 0.0136], ["N", 0.8367, 0.0049, 0.0126], ["N", 0.669, 0.1653, 0.013], ["N", 0.8329, 0.501, 0.0145], ["N", 0.9985, 0.8322, 0.0136], ["N", 0.0012, 0.3351, 0.0136], ["Ga", 0.17, 0.6695, 0.0546], ["Ga", 0.3333, 0.0006, 0.054], ["Ga", 0.1671, 0.1673, 0.054], ["Ga", 0.3332, 0.5008, 0.0537], ["Ga", 0.5002, 0.8333, 0.0535], ["Ga", 0.5003, 0.334, 0.0542], ["Ga", 0.6664, 0.6676, 0.0541], ["Ga", 0.8335, 0.0005, 0.0536], ["Ga", 0.6673, 0.166, 0.0537], ["Ga", 0.8313, 0.5001, 0.0553], ["Ga", 0.9999, 0.8332, 0.0541], ["Ga", 1.0, 0.3309, 0.0548], ["N", 0.0, 0.5, 0.0675], ["N", 0.1667, 0.8333, 0.0675], ["N", 0.0, 0.0, 0.0675], ["N", 0.1667, 0.3333, 0.0675], ["N", 0.3333, 0.6667, 0.0675], ["N", 0.3333, 0.1667, 0.0675], ["N", 0.5, 0.5, 0.0675], ["N", 0.6667, 0.8333, 0.0675], ["N", 0.5, 0.0, 0.0675], ["N", 0.6667, 0.3333, 0.0675], ["N", 0.8333, 0.6667, 0.0675], ["N", 0.8333, 0.1667, 0.0675], ["Ga", 0.0, 0.5, 0.1083], ["Ga", 0.1667, 0.8333, 0.1083], ["Ga", 0.0, 0.0, 0.1083], ["Ga", 0.1667, 0.3333, 0.1083], ["Ga", 0.3333, 0.6667, 0.1083], ["Ga", 0.3333, 0.1667, 0.1083], ["Ga", 0.5, 0.5, 0.1083], ["Ga", 0.6667, 0.8333, 0.1083], ["Ga", 0.5, 0.0, 0.1083], ["Ga", 0.6667, 0.3333, 0.1083], ["Ga", 0.8333, 0.6667, 0.1083], ["Ga", 0.8333, 0.1667, 0.1083], ["N", 0.1667, 0.6667, 0.1217], ["N", 0.3333, 1.0, 0.1217], ["N", 0.1667, 0.1667, 0.1217], ["N", 0.3333, 0.5, 0.1217], ["N", 0.5, 0.8333, 0.1217], ["N", 0.5, 0.3333, 0.1217], ["N", 0.6667, 0.6667, 0.1217], ["N", 0.8333, 1.0, 0.1217], ["N", 0.6667, 0.1667, 0.1217], ["N", 0.8333, 0.5, 0.1217], ["N", 0.0, 0.8333, 0.1217], ["N", 1.0, 0.3333, 0.1217], ["Ga", 0.1667, 0.6667, 0.1625], ["Ga", 0.3333, 1.0, 0.1625], ["Ga", 0.1667, 0.1667, 0.1625], ["Ga", 0.3333, 0.5, 0.1625], ["Ga", 0.5, 0.8333, 0.1625], ["Ga", 0.5, 0.3333, 0.1625], ["Ga", 0.6667, 0.6667, 0.1625], ["Ga", 0.8333, 1.0, 0.1625], ["Ga", 0.6667, 0.1667, 0.1625], ["Ga", 0.8333, 0.5, 0.1625], ["Ga", 0.0, 0.8333, 0.1625], ["Ga", 1.0, 0.3333, 0.1625], ["N", 0.0, 0.5, 0.1758], ["N", 0.1667, 0.8333, 0.1758], ["N", 0.0, 0.0, 0.1758], ["N", 0.1667, 0.3333, 0.1758], ["N", 0.3333, 0.6667, 0.1758], ["N", 0.3333, 0.1667, 0.1758], ["N", 0.5, 0.5, 0.1758], ["N", 0.6667, 0.8333, 0.1758], ["N", 0.5, 0.0, 0.1758], ["N", 0.6667, 0.3333, 0.1758], ["N", 0.8333, 0.6667, 0.1758], ["N", 0.8333, 0.1667, 0.1758], ["Ga", 0.0, 0.5, 0.2167], ["Ga", 0.1667, 0.8333, 0.2167], ["Ga", 0.0, 0.0, 0.2167], ["Ga", 0.1667, 0.3333, 0.2167], ["Ga", 0.3333, 0.6667, 0.2167], ["Ga", 0.3333, 0.1667, 0.2167], ["Ga", 0.5, 0.5, 0.2167], ["Ga", 0.6667, 0.8333, 0.2167], ["Ga", 0.5, 0.0, 0.2167], ["Ga", 0.6667, 0.3333, 0.2167], ["Ga", 0.8333, 0.6667, 0.2167], ["Ga", 0.8333, 0.1667, 0.2167], ["N", 0.1667, 0.6667, 0.23], ["N", 0.3333, 1.0, 0.23], ["N", 0.1667, 0.1667, 0.23], ["N", 0.3333, 0.5, 0.23], ["N", 0.5, 0.8333, 0.23], ["N", 0.5, 0.3333, 0.23], ["N", 0.6667, 0.6667, 0.23], ["N", 0.8333, 1.0, 0.23], ["N", 0.6667, 0.1667, 0.23], ["N", 0.8333, 0.5, 0.23], ["N", 0.0, 0.8333, 0.23], ["N", 1.0, 0.3333, 0.23], ["H", 0.3333, 1.0, 0.2513], ["H", 0.1667, 0.1667, 0.2513], ["H", 0.3333, 0.5, 0.2513], ["H", 0.5, 0.8333, 0.2513], ["H", 0.6667, 0.6667, 0.2513], ["H", 0.6667, 0.1667, 0.2513], ["H", 0.8333, 0.5, 0.2513], ["H", 0.0, 0.8333, 0.2513], ["H", 1.0, 0.3333, 0.2513], ["O", 0.4388, 0.3261, 0.7329], ["O", 0.7269, 0.7093, 0.7275], ["O", 0.9122, 0.2965, 0.6861], ["Y", 0.3415, 0.8537, 0.9329], ["O", 0.2731, 0.0102, 0.7979], ["Y", 0.5728, 0.3119, 0.8216], ["O", 0.3413, 0.1909, 0.9623], ["O", 0.1512, 0.7152, 0.8087], ["O", 0.7942, 0.9971, 0.7858], ["O", 0.3974, 0.3056, 0.8512], ["Y", 0.0401, 0.6777, 0.6512], ["O", 0.0795, 0.0804, 0.7599], ["O", 0.0171, 0.997, 0.9624], ["Zn", 0.8461, 0.9249, 0.9424], ["O", 0.822, 0.9875, 0.69], ["Y", 0.5943, 0.0281, 0.7679], ["O", 0.9675, 0.8406, 0.8076], ["O", 0.1764, 0.3418, 0.6208], ["O", 0.1638, 0.3521, 0.9609], ["O", 0.6433, 0.2211, 0.788], ["O", 0.4181, 0.0257, 0.7438], ["O", 0.0093, 0.5137, 0.8549], ["O", 0.8561, 0.6707, 0.6227], ["Y", 0.3914, 0.1632, 0.8837], ["O", 0.6733, 0.8467, 0.9605], ["O", 0.0324, 0.5702, 0.9168], ["O", 0.5081, 0.9855, 0.6254], ["Zn", 0.5103, 0.6817, 0.9444], ["Y", 0.6821, 0.5036, 0.6467], ["Zn", 0.662, 0.8173, 0.706], ["Y", 0.0461, 0.3435, 0.844], ["Zn", 0.3347, 0.8211, 0.6408], ["O", 0.3326, 0.1719, 0.6243], ["Y", 0.7404, 0.3288, 0.6991], ["O", 0.7602, 0.5137, 0.7922], ["Y", 0.7388, 0.7343, 0.8793], ["O", 0.548, 0.9717, 0.9082], ["O", 0.526, 0.6663, 0.9042], ["Y", 0.9902, 0.1885, 0.7793], ["Zn", 0.5026, 0.8074, 0.8842], ["O", 0.1648, 0.419, 0.8892], ["Zn", 0.8642, 0.143, 0.7116], ["O", 0.6093, 0.2668, 0.9047], ["O", 0.0138, 0.7838, 0.7493], ["Zn", 0.8635, 0.8378, 0.6398], ["Y", 0.9616, 0.7223, 0.9321], ["Y", 0.6965, 0.9984, 0.6547], ["Y", 0.8299, 0.4521, 0.8864], ["Y", 0.495, 0.6759, 0.8158], ["O", 0.0042, 0.01, 0.6238], ["Y", 0.034, 0.3684, 0.928], ["O", 0.0143, 0.3952, 0.7954], ["O", 0.5676, 0.3413, 0.6769], ["O", 0.5122, 0.8918, 0.8082], ["Y", 0.6035, 0.4951, 0.7582], ["O", 0.5512, 0.8666, 0.733], ["O", 0.8241, 0.2039, 0.7458], ["Y", 0.8981, 0.6911, 0.7123], ["O", 0.7568, 0.5781, 0.9083], ["O", 0.2326, 0.2519, 0.6734], ["O", 0.3448, 0.5896, 0.7786], ["Y", 0.3345, 0.9086, 0.8324], ["O", 0.211, 0.9999, 0.8546], ["O", 0.6791, 0.3274, 0.9627], ["Y", 0.9232, 0.6288, 0.8273], ["O", 0.852, 0.5354, 0.6774], ["O", 0.0073, 0.5007, 0.6246], ["O", 0.6049, 0.0968, 0.6824], ["Y", 0.4098, 0.9259, 0.7033], ["Y", 0.1548, 0.0356, 0.6567], ["Y", 0.4975, 0.1561, 0.6484], ["O", 0.3941, 0.3393, 0.9101], ["O", 0.8611, 0.1972, 0.9595], ["Y", 0.387, 0.4729, 0.8757], ["O", 0.7772, 0.4686, 0.7346], ["Zn", 0.0743, 0.9024, 0.8823], ["O", 0.848, 0.2587, 0.9015], ["O", 0.6571, 0.3334, 0.6228], ["O", 0.9744, 0.8272, 0.6724], ["Zn", 0.3081, 0.3376, 0.8174], ["O", 0.6267, 0.6894, 0.7797], ["O", 0.3207, 0.7734, 0.8728], ["O", 0.2853, 0.495, 0.8331], ["O", 0.1086, 0.196, 0.8184], ["O", 0.8352, 0.1736, 0.8386], ["O", 0.7411, 0.44, 0.8476], ["Zn", 0.1874, 0.5703, 0.797], ["Zn", 0.4858, 0.7144, 0.7561], ["Zn", 0.1899, 0.0232, 0.947], ["O", 0.4826, 0.0042, 0.9622], ["Zn", 0.3106, 0.3361, 0.9454], ["O", 0.1589, 0.8285, 0.961], ["Y", 0.6037, 0.431, 0.9361], ["O", 0.6708, 0.8985, 0.86], ["O", 0.2355, 0.7654, 0.6766], ["Y", 0.6828, 0.1097, 0.8722], ["Zn", 0.723, 0.9885, 0.8227], ["O", 0.3385, 0.6676, 0.6233], ["O", 0.1829, 0.8576, 0.6245], ["Zn", 0.3274, 0.3429, 0.6395], ["O", 0.5742, 0.6085, 0.8495], ["Y", 0.3134, 0.1449, 0.7601], ["Y", 0.6674, 0.1541, 0.9381], ["Zn", 0.1219, 0.0245, 0.8213], ["Zn", 0.3817, 0.2632, 0.6964], ["O", 0.5351, 0.7913, 0.6747], ["Y", 0.0127, 0.3309, 0.6458], ["O", 0.835, 0.1661, 0.6247], ["O", 0.4346, 0.3378, 0.7897], ["Zn", 0.1586, 0.6014, 0.8817], ["O", 0.6886, 0.8267, 0.6252], ["O", 0.9318, 0.7281, 0.8668], ["O", 0.3347, 0.0621, 0.6819], ["O", 0.345, 0.6871, 0.9585], ["O", 0.5002, 0.5102, 0.6261], ["O", 0.8096, 0.6371, 0.963], ["Y", 0.8339, 0.3858, 0.7715], ["O", 0.4879, 0.5074, 0.962], ["Y", 0.8616, 0.8462, 0.7701], ["Zn", 0.1266, 0.8333, 0.7812], ["Zn", 0.497, 0.6789, 0.6418], ["O", 0.5087, 0.1121, 0.8503], ["O", 0.2296, 0.9663, 0.9114], ["O", 0.9144, 0.881, 0.9094]]}, "structure_after_r2scan": {"lattice_angstrom": [[9.567, 5.524, 0.0], [-9.567, 5.524, 0.0], [0.0, 0.0, 47.951]], "sites_fractional": [["Ga", 0.0016, 0.4988, 0.5859], ["Ga", 0.1686, 0.8367, 0.5859], ["Ga", 0.0016, 0.002, 0.5855], ["Ga", 0.1676, 0.3326, 0.5832], ["Ga", 0.3325, 0.6634, 0.5848], ["Ga", 0.3322, 0.1648, 0.5852], ["Ga", 0.4994, 0.4997, 0.5852], ["Ga", 0.6714, 0.832, 0.5856], ["Ga", 0.5021, 0.9948, 0.5856], ["Ga", 0.6669, 0.3304, 0.5844], ["Ga", 0.8382, 0.6657, 0.5839], ["Ga", 0.8335, 0.1645, 0.586], ["N", 0.1668, 0.6677, 0.5722], ["N", 0.3376, 0.0003, 0.5722], ["N", 0.1676, 0.1649, 0.5711], ["N", 0.3358, 0.4999, 0.571], ["N", 0.5035, 0.8305, 0.572], ["N", 0.4995, 0.3333, 0.5721], ["N", 0.6684, 0.6642, 0.5722], ["N", 0.834, 0.9993, 0.5719], ["N", 0.6665, 0.1632, 0.5722], ["N", 0.8346, 0.4971, 0.5717], ["N", 0.0024, 0.835, 0.5717], ["N", 0.9987, 0.3317, 0.5717], ["Ga", 0.1664, 0.6669, 0.5315], ["Ga", 0.334, 0.0, 0.5314], ["Ga", 0.1667, 0.166, 0.5308], ["Ga", 0.334, 0.5003, 0.5307], ["Ga", 0.5008, 0.8332, 0.5313], ["Ga", 0.4996, 0.3334, 0.5312], ["Ga", 0.6667, 0.6664, 0.5312], ["Ga", 0.8335, 0.0002, 0.5313], ["Ga", 0.6667, 0.1659, 0.5313], ["Ga", 0.8339, 0.4996, 0.531], ["Ga", 0.0009, 0.8341, 0.5311], ["Ga", 0.9992, 0.3331, 0.5312], ["N", 0.0, 0.5, 0.5176], ["N", 0.1667, 0.8333, 0.5176], ["N", 0.0, 0.0, 0.5176], ["N", 0.1667, 0.3333, 0.5176], ["N", 0.3333, 0.6667, 0.5176], ["N", 0.3333, 0.1667, 0.5176], ["N", 0.5, 0.5, 0.5176], ["N", 0.6667, 0.8333, 0.5176], ["N", 0.5, 0.0, 0.5176], ["N", 0.6667, 0.3333, 0.5176], ["N", 0.8333, 0.6667, 0.5176], ["N", 0.8333, 0.1667, 0.5176], ["Ga", 0.0, 0.5, 0.4768], ["Ga", 0.1667, 0.8333, 0.4768], ["Ga", 0.0, 0.0, 0.4768], ["Ga", 0.1667, 0.3333, 0.4768], ["Ga", 0.3333, 0.6667, 0.4768], ["Ga", 0.3333, 0.1667, 0.4768], ["Ga", 0.5, 0.5, 0.4768], ["Ga", 0.6667, 0.8333, 0.4768], ["Ga", 0.5, 0.0, 0.4768], ["Ga", 0.6667, 0.3333, 0.4768], ["Ga", 0.8333, 0.6667, 0.4768], ["Ga", 0.8333, 0.1667, 0.4768], ["N", 0.1667, 0.6667, 0.4635], ["N", 0.3333, 1.0, 0.4635], ["N", 0.1667, 0.1667, 0.4635], ["N", 0.3333, 0.5, 0.4635], ["N", 0.5, 0.8333, 0.4635], ["N", 0.5, 0.3333, 0.4635], ["N", 0.6667, 0.6667, 0.4635], ["N", 0.8333, 1.0, 0.4635], ["N", 0.6667, 0.1667, 0.4635], ["N", 0.8333, 0.5, 0.4635], ["N", 0.0, 0.8333, 0.4635], ["N", 1.0, 0.3333, 0.4635], ["Ga", 0.1667, 0.6667, 0.4226], ["Ga", 0.3333, 1.0, 0.4226], ["Ga", 0.1667, 0.1667, 0.4226], ["Ga", 0.3333, 0.5, 0.4226], ["Ga", 0.5, 0.8333, 0.4226], ["Ga", 0.5, 0.3333, 0.4226], ["Ga", 0.6667, 0.6667, 0.4226], ["Ga", 0.8333, 1.0, 0.4226], ["Ga", 0.6667, 0.1667, 0.4226], ["Ga", 0.8333, 0.5, 0.4226], ["Ga", 0.0, 0.8333, 0.4226], ["Ga", 1.0, 0.3333, 0.4226], ["N", 0.0, 0.5, 0.4093], ["N", 0.1667, 0.8333, 0.4093], ["N", 0.0, 0.0, 0.4093], ["N", 0.1667, 0.3333, 0.4093], ["N", 0.3333, 0.6667, 0.4093], ["N", 0.3333, 0.1667, 0.4093], ["N", 0.5, 0.5, 0.4093], ["N", 0.6667, 0.8333, 0.4093], ["N", 0.5, 0.0, 0.4093], ["N", 0.6667, 0.3333, 0.4093], ["N", 0.8333, 0.6667, 0.4093], ["N", 0.8333, 0.1667, 0.4093], ["Ga", 0.0, 0.5, 0.3685], ["Ga", 0.1667, 0.8333, 0.3685], ["Ga", 0.0, 0.0, 0.3685], ["Ga", 0.1667, 0.3333, 0.3685], ["Ga", 0.3333, 0.6667, 0.3685], ["Ga", 0.3333, 0.1667, 0.3685], ["Ga", 0.5, 0.5, 0.3685], ["Ga", 0.6667, 0.8333, 0.3685], ["Ga", 0.5, 0.0, 0.3685], ["Ga", 0.6667, 0.3333, 0.3685], ["Ga", 0.8333, 0.6667, 0.3685], ["Ga", 0.8333, 0.1667, 0.3685], ["N", 0.1667, 0.6667, 0.3551], ["N", 0.3333, 1.0, 0.3551], ["N", 0.1667, 0.1667, 0.3551], ["N", 0.3333, 0.5, 0.3551], ["N", 0.5, 0.8333, 0.3551], ["N", 0.5, 0.3333, 0.3551], ["N", 0.6667, 0.6667, 0.3551], ["N", 0.8333, 1.0, 0.3551], ["N", 0.6667, 0.1667, 0.3551], ["N", 0.8333, 0.5, 0.3551], ["N", 0.0, 0.8333, 0.3551], ["N", 1.0, 0.3333, 0.3551], ["H", 0.3333, 1.0, 0.3339], ["H", 0.1667, 0.1667, 0.3339], ["H", 0.3333, 0.5, 0.3339], ["H", 0.5, 0.8333, 0.3339], ["H", 0.6667, 0.6667, 0.3339], ["H", 0.6667, 0.1667, 0.3339], ["H", 0.8333, 0.5, 0.3339], ["H", 0.0, 0.8333, 0.3339], ["H", 1.0, 0.3333, 0.3339], ["Ga", 0.9986, 0.5011, 0.0076], ["Ga", 0.1618, 0.833, 0.9997], ["Ga", 0.0017, 0.0019, 0.0001], ["Ga", 0.165, 0.3358, 0.9992], ["Ga", 0.334, 0.668, 0.9975], ["Ga", 0.3345, 0.1706, 0.0], ["Ga", 0.4981, 0.5021, 0.0003], ["Ga", 0.6664, 0.8367, 0.9991], ["Ga", 0.4943, 0.9988, 0.0001], ["Ga", 0.6665, 0.3311, 0.9999], ["Ga", 0.8285, 0.6664, 0.0003], ["Ga", 0.8348, 0.1685, 0.9975], ["N", 0.168, 0.6684, 0.0129], ["N", 0.3282, 0.0002, 0.0134], ["N", 0.1667, 0.1708, 0.0133], ["N", 0.3306, 0.5021, 0.013], ["N", 0.4981, 0.8333, 0.0129], ["N", 0.5021, 0.3365, 0.0133], ["N", 0.6636, 0.6691, 0.0135], ["N", 0.8342, 0.0031, 0.0124], ["N", 0.6665, 0.1641, 0.0129], ["N", 0.8309, 0.4994, 0.0142], ["N", 0.9968, 0.8322, 0.0137], ["N", 0.9984, 0.3334, 0.0135], ["Ga", 0.1696, 0.6692, 0.0545], ["Ga", 0.3329, 0.0005, 0.0539], ["Ga", 0.1668, 0.1672, 0.0538], ["Ga", 0.333, 0.5006, 0.0536], ["Ga", 0.5001, 0.8333, 0.0535], ["Ga", 0.5001, 0.3338, 0.0539], ["Ga", 0.6659, 0.6673, 0.0539], ["Ga", 0.8332, 0.0002, 0.0534], ["Ga", 0.6669, 0.1659, 0.0535], ["Ga", 0.8309, 0.4999, 0.055], ["Ga", 0.9997, 0.8334, 0.054], ["Ga", 0.9997, 0.3308, 0.0547], ["N", 0.0, 0.5, 0.0675], ["N", 0.1667, 0.8333, 0.0675], ["N", 0.0, 0.0, 0.0675], ["N", 0.1667, 0.3333, 0.0675], ["N", 0.3333, 0.6667, 0.0675], ["N", 0.3333, 0.1667, 0.0675], ["N", 0.5, 0.5, 0.0675], ["N", 0.6667, 0.8333, 0.0675], ["N", 0.5, 0.0, 0.0675], ["N", 0.6667, 0.3333, 0.0675], ["N", 0.8333, 0.6667, 0.0675], ["N", 0.8333, 0.1667, 0.0675], ["Ga", 0.0, 0.5, 0.1083], ["Ga", 0.1667, 0.8333, 0.1083], ["Ga", 0.0, 0.0, 0.1083], ["Ga", 0.1667, 0.3333, 0.1083], ["Ga", 0.3333, 0.6667, 0.1083], ["Ga", 0.3333, 0.1667, 0.1083], ["Ga", 0.5, 0.5, 0.1083], ["Ga", 0.6667, 0.8333, 0.1083], ["Ga", 0.5, 0.0, 0.1083], ["Ga", 0.6667, 0.3333, 0.1083], ["Ga", 0.8333, 0.6667, 0.1083], ["Ga", 0.8333, 0.1667, 0.1083], ["N", 0.1667, 0.6667, 0.1217], ["N", 0.3333, 1.0, 0.1217], ["N", 0.1667, 0.1667, 0.1217], ["N", 0.3333, 0.5, 0.1217], ["N", 0.5, 0.8333, 0.1217], ["N", 0.5, 0.3333, 0.1217], ["N", 0.6667, 0.6667, 0.1217], ["N", 0.8333, 1.0, 0.1217], ["N", 0.6667, 0.1667, 0.1217], ["N", 0.8333, 0.5, 0.1217], ["N", 0.0, 0.8333, 0.1217], ["N", 1.0, 0.3333, 0.1217], ["Ga", 0.1667, 0.6667, 0.1625], ["Ga", 0.3333, 1.0, 0.1625], ["Ga", 0.1667, 0.1667, 0.1625], ["Ga", 0.3333, 0.5, 0.1625], ["Ga", 0.5, 0.8333, 0.1625], ["Ga", 0.5, 0.3333, 0.1625], ["Ga", 0.6667, 0.6667, 0.1625], ["Ga", 0.8333, 1.0, 0.1625], ["Ga", 0.6667, 0.1667, 0.1625], ["Ga", 0.8333, 0.5, 0.1625], ["Ga", 0.0, 0.8333, 0.1625], ["Ga", 1.0, 0.3333, 0.1625], ["N", 0.0, 0.5, 0.1758], ["N", 0.1667, 0.8333, 0.1758], ["N", 0.0, 0.0, 0.1758], ["N", 0.1667, 0.3333, 0.1758], ["N", 0.3333, 0.6667, 0.1758], ["N", 0.3333, 0.1667, 0.1758], ["N", 0.5, 0.5, 0.1758], ["N", 0.6667, 0.8333, 0.1758], ["N", 0.5, 0.0, 0.1758], ["N", 0.6667, 0.3333, 0.1758], ["N", 0.8333, 0.6667, 0.1758], ["N", 0.8333, 0.1667, 0.1758], ["Ga", 0.0, 0.5, 0.2167], ["Ga", 0.1667, 0.8333, 0.2167], ["Ga", 0.0, 0.0, 0.2167], ["Ga", 0.1667, 0.3333, 0.2167], ["Ga", 0.3333, 0.6667, 0.2167], ["Ga", 0.3333, 0.1667, 0.2167], ["Ga", 0.5, 0.5, 0.2167], ["Ga", 0.6667, 0.8333, 0.2167], ["Ga", 0.5, 0.0, 0.2167], ["Ga", 0.6667, 0.3333, 0.2167], ["Ga", 0.8333, 0.6667, 0.2167], ["Ga", 0.8333, 0.1667, 0.2167], ["N", 0.1667, 0.6667, 0.23], ["N", 0.3333, 1.0, 0.23], ["N", 0.1667, 0.1667, 0.23], ["N", 0.3333, 0.5, 0.23], ["N", 0.5, 0.8333, 0.23], ["N", 0.5, 0.3333, 0.23], ["N", 0.6667, 0.6667, 0.23], ["N", 0.8333, 1.0, 0.23], ["N", 0.6667, 0.1667, 0.23], ["N", 0.8333, 0.5, 0.23], ["N", 0.0, 0.8333, 0.23], ["N", 1.0, 0.3333, 0.23], ["H", 0.3333, 1.0, 0.2513], ["H", 0.1667, 0.1667, 0.2513], ["H", 0.3333, 0.5, 0.2513], ["H", 0.5, 0.8333, 0.2513], ["H", 0.6667, 0.6667, 0.2513], ["H", 0.6667, 0.1667, 0.2513], ["H", 0.8333, 0.5, 0.2513], ["H", 0.0, 0.8333, 0.2513], ["H", 1.0, 0.3333, 0.2513], ["O", 0.4248, 0.3048, 0.733], ["O", 0.7147, 0.6944, 0.7268], ["O", 0.9028, 0.2816, 0.6861], ["Y", 0.3326, 0.8461, 0.9334], ["O", 0.2554, 0.9906, 0.7976], ["Y", 0.5558, 0.2913, 0.8212], ["O", 0.3342, 0.1856, 0.9617], ["O", 0.1338, 0.6953, 0.8089], ["O", 0.7756, 0.9736, 0.7861], ["O", 0.3829, 0.2909, 0.8511], ["Y", 0.0343, 0.6704, 0.6511], ["O", 0.0604, 0.0583, 0.7599], ["O", 0.0117, 0.9965, 0.9619], ["Zn", 0.8393, 0.9147, 0.9423], ["O", 0.8144, 0.9761, 0.6894], ["Y", 0.5778, 0.0073, 0.7679], ["O", 0.9491, 0.8186, 0.8074], ["O", 0.1711, 0.336, 0.6208], ["O", 0.1549, 0.3492, 0.9609], ["O", 0.6234, 0.2014, 0.7868], ["O", 0.4011, 0.0034, 0.7437], ["O", 0.9932, 0.4965, 0.8545], ["O", 0.8495, 0.6631, 0.6226], ["Y", 0.3747, 0.1468, 0.8832], ["O", 0.6663, 0.8413, 0.9603], ["O", 0.0209, 0.557, 0.9166], ["O", 0.5045, 0.9802, 0.6251], ["Zn", 0.5032, 0.6735, 0.9443], ["Y", 0.677, 0.4939, 0.6466], ["Zn", 0.6541, 0.8067, 0.7054], ["Y", 0.0291, 0.3256, 0.8434], ["Zn", 0.331, 0.8142, 0.6406], ["O", 0.3264, 0.1651, 0.624], ["Y", 0.7317, 0.3158, 0.6988], ["O", 0.7424, 0.4917, 0.7922], ["Y", 0.7225, 0.7216, 0.8795], ["O", 0.5322, 0.9614, 0.9078], ["O", 0.512, 0.652, 0.9041], ["Y", 0.9705, 0.1658, 0.7796], ["Zn", 0.4912, 0.7964, 0.8842], ["O", 0.1494, 0.4023, 0.8881], ["Zn", 0.8561, 0.1292, 0.7118], ["O", 0.5939, 0.2533, 0.9043], ["O", 0.9962, 0.7626, 0.7495], ["Zn", 0.8561, 0.8296, 0.64], ["Y", 0.9529, 0.7114, 0.9314], ["Y", 0.6919, 0.9929, 0.6544], ["Y", 0.8165, 0.4422, 0.8863], ["Y", 0.4741, 0.6536, 0.814], ["O", 0.999, 0.0006, 0.6237], ["Y", 0.022, 0.3562, 0.9271], ["O", 0.9978, 0.3751, 0.7951], ["O", 0.56, 0.3319, 0.6766], ["O", 0.4965, 0.871, 0.8085], ["Y", 0.5878, 0.4727, 0.7582], ["O", 0.5408, 0.8519, 0.7323], ["O", 0.8096, 0.1844, 0.7461], ["Y", 0.8863, 0.6764, 0.712], ["O", 0.7426, 0.566, 0.9088], ["O", 0.2251, 0.2432, 0.673], ["O", 0.3258, 0.5739, 0.7764], ["Y", 0.3184, 0.8891, 0.8322], ["O", 0.195, 0.9826, 0.8544], ["O", 0.6712, 0.3217, 0.9621], ["Y", 0.9055, 0.6083, 0.8271], ["O", 0.8464, 0.5227, 0.6771], ["O", 0.0029, 0.4946, 0.6245], ["O", 0.5965, 0.087, 0.682], ["Y", 0.4014, 0.9122, 0.7028], ["Y", 0.1465, 0.0263, 0.6568], ["Y", 0.4891, 0.1469, 0.6483], ["O", 0.3768, 0.3247, 0.9096], ["O", 0.852, 0.1915, 0.9593], ["Y", 0.3719, 0.4593, 0.8751], ["O", 0.7634, 0.4513, 0.7344], ["Zn", 0.0576, 0.8865, 0.8816], ["O", 0.8338, 0.2479, 0.9012], ["O", 0.6509, 0.3239, 0.6227], ["O", 0.967, 0.8163, 0.6724], ["Zn", 0.2887, 0.3135, 0.8173], ["O", 0.6073, 0.6663, 0.7785], ["O", 0.3088, 0.7557, 0.8711], ["O", 0.2682, 0.4749, 0.8318], ["O", 0.0889, 0.1741, 0.8186], ["O", 0.817, 0.1583, 0.8376], ["O", 0.7232, 0.4179, 0.8476], ["Zn", 0.1706, 0.5514, 0.7963], ["Zn", 0.4716, 0.694, 0.7542], ["Zn", 0.1824, 0.0158, 0.9467], ["O", 0.4753, 0.9984, 0.9623], ["Zn", 0.2975, 0.3284, 0.945], ["O", 0.15, 0.8218, 0.9612], ["Y", 0.5848, 0.4137, 0.9349], ["O", 0.6654, 0.8918, 0.8619], ["O", 0.2289, 0.7539, 0.676], ["Y", 0.6686, 0.1003, 0.8716], ["Zn", 0.7069, 0.9682, 0.8234], ["O", 0.3361, 0.6624, 0.6228], ["O", 0.1788, 0.8511, 0.6245], ["Zn", 0.3223, 0.3357, 0.6393], ["O", 0.559, 0.5986, 0.8491], ["Y", 0.2969, 0.1234, 0.7598], ["Y", 0.6579, 0.1457, 0.9376], ["Zn", 0.1028, 0.0031, 0.8209], ["Zn", 0.3723, 0.2503, 0.6961], ["O", 0.5276, 0.7845, 0.6742], ["Y", 0.0086, 0.3255, 0.6462], ["O", 0.8328, 0.1615, 0.6246], ["O", 0.4172, 0.3174, 0.7894], ["Zn", 0.1449, 0.5868, 0.8807], ["O", 0.6842, 0.8227, 0.6249], ["O", 0.9134, 0.7066, 0.8671], ["O", 0.3261, 0.0496, 0.6815], ["O", 0.3408, 0.6838, 0.959], ["O", 0.497, 0.5036, 0.626], ["O", 0.8084, 0.6398, 0.9632], ["Y", 0.8173, 0.3656, 0.7714], ["O", 0.4794, 0.4988, 0.9617], ["Y", 0.8441, 0.8255, 0.7698], ["Zn", 0.1094, 0.8126, 0.7814], ["Zn", 0.4938, 0.6724, 0.6414], ["O", 0.49, 0.0945, 0.8498], ["O", 0.2152, 0.9511, 0.9113], ["O", 0.9038, 0.8688, 0.9091]]}, "definitions": "The barrier for holes is the channel's valence edge less the insulator's, and that for electrons is the insulator's conduction edge less the channel's. By our own rule, the glass's valence edge passes over one filled level for every 20 anions, which in oxides usually puts it 0.2 to 0.7 eV under the highest, and with nitrogen can put it further. Its conduction edge passes over up to as many empty levels that are spread over fewer than ten atoms.", "run_times": ["r²SCAN and HSE06 on the channel's crystal (4 atoms): 11 s on 16 vCPUs (Intel Xeon).", "melt, quench and vibrations of the glass with PET-MAD, 6 runs (108 atoms): 1,004 to 2,085 s each on 4 vCPUs (AMD EPYC, Intel Xeon).", "r²SCAN relaxation of the glass in the DFT code, 6 runs (108 atoms): 96 to 757 s each on 16 vCPUs (AMD EPYC, Intel Xeon).", "levels of the glass in the DFT code, once with HSE06 and twice with dielectric-dependent PBE0, 6 runs (108 atoms): 250 to 491 s each on 16 vCPUs (AMD EPYC, Intel Xeon).", "melt and quench of the insulator on the channel with PET-MAD, 10 runs (292 atoms): 1,093 to 6,778 s each on 16 vCPUs (AMD EPYC, Intel Xeon).", "r²SCAN relaxation of the stack in the DFT code, 10 runs (382 atoms): 289 to 1,125 s each on 16 vCPUs (AMD EPYC, Intel Xeon)."]}